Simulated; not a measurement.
{"defect": "a dangling bond on N, backed by three Ga", "passivant": "O in place of the N", "place": "1.0 Å into the Al₀.₂₅Ga₀.₇₅N from interface 2, the N face, (000-1), of Al₀.₂₅Ga₀.₇₅N under Si₃N₄", "stack": "Si₃N₄ on the polar faces of Al₀.₂₅Ga₀.₇₅N", "series": ["one dangling bond's passivants (at H174, a dangling bond on N, backed by three Ga) in a stack of Si₃N₄ on the polar faces of Al₀.₂₅Ga₀.₇₅N, by the passivant", "O in place of the N on the dangling bonds in a stack of Si₃N₄ on the polar faces of Al₀.₂₅Ga₀.₇₅N", "O in place of the X (X is the site's own atom), at the dangling bond that H174 leaves in a stack of Si₃N₄ on the polar faces of Al₀.₂₅Ga₀.₇₅N, and in stacks of the same bonding, by the channel's share of Al"], "model": "The clean cell has 292 atoms and is 11.5 × 11.5 Å in the plane. It repeats 12 Å of Al₀.₂₅Ga₀.₇₅N and 11 Å of amorphous Si₃N₄, with no vacuum. In the plane the Al₀.₂₅Ga₀.₇₅N has r²SCAN's lattice constant of GaN (a = 3.184 Å). About a quarter of each plane's cations are Al, at random, but its band edges are an ordered alloy's. The film is one small network of about 3.0 g/cm³, which stands in for the glass. 10% of its atoms are H, which its band edges and permittivity leave out. Interface 1 has ten Ga–N and three Al–N bonds to the film. Interface 2 has seven N–Si bonds to the film, with three threefold N atoms left unbonded to it. Both faces' bonding was chosen by counting electrons, to fill every bond and to offset the crystal's polarisation. In r²SCAN the highest filled level, which lies mostly on N in the film, is 0.5 eV over the channel's valence edge. The cell has one twofold N atom, five fourfold N atoms and one fivefold Si atom. The cell has the bonds of a model of Si₃N₄ on the polar faces of GaN. That is one of 48 networks that were annealed by switching bonds under a model of springs, with 21 H atoms on chosen sorts of site. The learned potential PET-MAD relaxed the lowest, and r²SCAN chose among eight for a low energy, a clean gap, a small field in the channel and a usual density. The cell was aged until 47 anneals and pushes with PET-MAD proposed nothing that r²SCAN put 0.01 eV lower. r²SCAN then relaxed its atoms and its period. A real interface has many local structures, and this is only one.", "method": "Plane-wave PAW DFT in our DFT code, with waves that fade out about a cutoff of 510 eV and end at 561, the one k-point (¼, ¼, ¼) and 0.01 eV of Gaussian smearing. The meta-GGA r²SCAN and the screened hybrid HSE06 each relaxed all the atoms, at a fixed lattice. The learned potential PET-MAD, which knows no charge, relaxed 12 starts of the bare defect and 17 with the passivant, and proposed their forms. Rough neutral single points, and then the relaxed states' orbitals, suggested which charges could be stable with the Fermi level between about 0.0 and 4.9 eV on HSE06's scale below. No charge past ±4 was tried, nor past ±2 in a cell that differs from the clean one only by an O atom or an added H. r²SCAN relaxed the likeliest forms, and any that were built by rule, with the charge +1, 0 or −1 when bare and +1 or 0 with the passivant. HSE06 relaxed the lowest of them, and further starts. Each charge's lowest state was then solved again with a free spin and a search for lower electronic states. A charge counts only if it stays at the defect, and its periodic images are removed by this study's own solution of Komsa and Pasquarello's model for layered dielectrics. The single points are only of the charges that HSE06 holds. So small a cell can't show a shallow level. A layer's band edges are calculated apart, in the same functional on a k-mesh, and lined up by the potential at its inner atoms. They are the bulk material's, and lack a thin layer's confinement, though a monolayer's are those of the lone sheet. A crystal's have r²SCAN's shift from spin–orbit coupling, which nothing else has, and a glass's lie in the tails of its bands. No energy has vibrations or temperature.", "known_errors": "Against 10 measured activation energies of H₂'s reaction with dangling bonds and of the H's loss, with zero-point terms, HSE06 was 0.35 eV off on average (16% of their size). That missed our marks, but beat predicting no change between like cases. The others' mean misses were: HISS 0.36 eV (17%), r²SCAN 0.39 eV (18%). At the Si and Ge of a channel, its barriers counted from H₂ in the gas were on average 0.33 eV too low (21%), and its energies to free an H atom 0.48 eV too high (18%). Some of the measured barriers count from H₂ dissolved in the oxide, which could move that first error by 0.1 eV (6%) either way. Those are all in Si, SiGe, SiC or SiO₂, and no other material's, passivant's or step's energy was checked. r²SCAN's anharmonic X–H stretches were on average 2.6% from 12 measured ones, some of them on free surfaces. That failed our check, as it did no better between like cases than predicting no change. Against 10 measured levels of dangling bonds at Si and SiC under SiO₂, HSE06 was 0.58 eV off on average (28% of the gap). That failed our check, as it did no better between like cases than predicting no change. On Si its +1/0 levels were on average 0.31 eV too low (28%), and its 0/−1 levels 0.13 eV too high (12%). On SiC those of a C adatom over a second-layer C, which may not be the measured centre, were 2.01 eV too high (62%). On the hollow site, which was tried afterwards, its +1/0 level was 0.43 eV too low (13%), and its 0/−1 level 0.92 eV too high (28%). Against 46 measured levels of main-group defects in bulk crystals, placed in the middle of such stacks' channels, HSE06 gave a value for 43, and was 0.13 eV off on average (7% of the gap). That missed our marks, but beat predicting no change between like cases. Against 24 measured levels of transition metals placed likewise, HSE06 was 0.18 eV off on average (13% of the gap). That passed our check. Against 9 measured levels in insulators, which are less surely assigned, HSE06 gave a value for 7, and was 0.54 eV off on average (8% of the insulator's calculated gap), mostly too low. That missed our marks, but beat predicting no change between like cases. Against 36 measured valence offsets at insulators, HSE06 was 0.73 eV off on average (36% of their size), mostly too low. That missed our marks, but beat predicting no change between like cases. HSE06's isotropic hyperfine couplings were a median of 22% from 9 measured ones. That missed our marks, but beat predicting no change between like cases. This stack's HSE06 barrier for holes from Al₀.₂₅Ga₀.₇₅N into amorphous Si₃N₄, at its (0001) face, is 0.83 eV (19% of the latter layer's calculated gap) under one laboratory's measurement. This stack's HSE06 barrier for electrons from Al₀.₂₅Ga₀.₇₅N into amorphous Si₃N₄, at its (0001) face, is 0.70 eV (94%) over one laboratory's measurement. At the nitride's K centre (a dangling bond on Si with three N behind it), HSE06 had the neutral's spin on that Si, as measured, at 6 of 6 sites, and the measured negative U at 2 of 6 sites (with no value at 1). The mean of its two levels was 1.22 eV too low (27% of the gap). This is no independent check. A 4×4 k-mesh moved r²SCAN's formation energies of seven defects by up to 0.03 eV (about 1%) in a stack on Si that is 12 Å wide, and a Si vacancy's by 0.18 eV (about 5%) in one of 11 Å. The search for forms had one round unless the method says two, and it can miss a lower one, above all in a glass. After one round, a harder search put some charge over 0.1 eV lower in r²SCAN in 18 of 70 random defects, by 0.55 eV on average (19% of those formation energies) and up to 1.3. After two, a third round did so in 8 of 50 others, by 0.47 eV on average (23% of those formation energies) and up to 1.0. A state with fewer than two unpaired electrons had our DFT code's light search for lower electronic states, and its standard one lowered none of 180 such states. In 139 defects, VASP's r²SCAN levels on the same structures differed by 0.02 eV on average (0.8% of the first layer's HSE06 gap). In 73 cases drawn at random, a wider search from another seed found a passivated form over 0.1 eV lower in r²SCAN for 21, by up to 3.44 eV (74% of its binding energy). In 69 cases, VASP's r²SCAN binding energy on the same structures differed by 0.03 eV on average (0.5%).", "notes": ["In HSE06 the valence band of amorphous Si₃N₄ reaches into the gap of Al₀.₂₅Ga₀.₇₅N, to 0.48 eV, so a level or a Fermi level under that lies in that band.", "With the passivant: None of the other charges that were tried gave HSE06 a deep level in that range. This cell can't show a shallow level."], "conventions": "Edges, levels and orbitals count from each functional's own valence edge of Al₀.₂₅Ga₀.₇₅N, where that layer comes nearest to the bare defect. A built-in field makes that edge vary with depth, which moves any energy that changes the charge. A binding energy is what it takes to remove the passivant, and a reaction energy is negative where passivation gives energy off. An energy at an edge or at mid-gap has the Fermi level there in Al₀.₂₅Ga₀.₇₅N, and each defect in its lowest held charge. Atoms keep their numbers in the clean stack, added ones follow those, and z runs across the layers. Each near atom is at its periodic image nearest the defect, so a bond may cross the cell's edge. An IAO charge is an atom's charge in our DFT code's intrinsic atomic orbitals.", "band_edges_eV": {"HSE06": {"Al₀.₂₅Ga₀.₇₅N": {"valence": 0.0, "conduction": 3.72}, "amorphous Si₃N₄": {"valence": 0.48, "conduction": 4.92}}, "HISS": {"Al₀.₂₅Ga₀.₇₅N": {"valence": 0.0, "conduction": 4.6}, "amorphous Si₃N₄": {"valence": 0.43, "conduction": 5.71}}, "TASK": {"Al₀.₂₅Ga₀.₇₅N": {"valence": 0.0, "conduction": 3.68}, "amorphous Si₃N₄": {"valence": 0.56, "conduction": 5.07}}, "r²SCAN": {"Al₀.₂₅Ga₀.₇₅N": {"valence": 0.0, "conduction": 2.9}, "amorphous Si₃N₄": {"valence": 0.56, "conduction": 4.12}}, "G₀W₀ from HSE06, in the bulk crystal, on HSE06's scale, with no like correction to the defect's levels": {"known_error": "G₀W₀'s edges aren't shown to be better than the hybrids'. It has no vertex terms or vibrations, its gap of Si is 1.41 eV, or 26% over the 1.12 measured at room temperature, and a start from r²SCAN made seven crystals' gaps 6 to 15% narrower.", "Al₀.₂₅Ga₀.₇₅N": {"valence": -0.83, "conduction": 3.66}}}, "reaction_energy_at_mid-gap_eV": {"exchanging atoms with O₂ molecules and N₂ molecules": {"HSE06": -4.0, "HISS": -4.08, "r²SCAN": -3.83}}, "effect on the gap of Al₀.₂₅Ga₀.₇₅N": {"bare, it has a deep level in the gap; with the passivant, it is neutral across the gap": ["HSE06", "HISS", "r²SCAN"]}, "lowest_held_charges_as_the_Fermi_level_rises_through_that_gap": {"bare": {"HSE06": ["0", "−1"], "HISS": ["0", "−1"], "TASK": ["0", "−1"], "r²SCAN": ["0", "−1"]}, "passivated": {"HSE06": ["0"], "HISS": ["0"], "r²SCAN": ["0"]}}, "charge_transition_levels_eV": {"bare": {"0/−1": {"HSE06": 1.59, "HISS": 2.01, "TASK": 1.12, "r²SCAN": 1.13}}, "passivated": "No deep level was found."}, "agreement_of_the_functionals": {"all_give_the_reaction_with_the_elements_one_sign": true, "all_give_one_effect_on_the_gap": true}, "bare_at_mid-gap_in_HSE06": [{"charge": "−1", "net_spin_moment_mu_B": 0, "atoms": [{"atom": "N13", "bonds_angstrom": {"Ga26": 1.843, "Ga27": 1.845, "Ga29": 1.855}, "bond_angles_degrees": [112.0, 114.2, 116.3], "iao_charge": -0.93, "iao_charge_in_the_clean_stack": -0.83}], "largest_move_of_a_host_atom_angstrom": {"within 5 Å": 0.16, "beyond": 0.1}, "localised_orbitals": [{"eV": 1.18, "spin": "both", "filling": 1.0, "share_on_the_near_atoms": 0.87, "largest_shares": {"N13": 0.51, "N173": 0.13}}], "included_correction_for_periodic_images_eV": 0.11}], "passivated_in_HSE06": [{"charge": "0", "net_spin_moment_mu_B": 0, "atoms": [{"atom": "O293", "bonds_angstrom": {"Ga27": 1.889, "Ga26": 1.895, "Ga29": 1.909}, "bond_angles_degrees": [113.7, 116.3, 117.7], "iao_charge": -0.74}], "new_bonds_angstrom": {"Ga26–O293": 1.89, "Ga27–O293": 1.89, "Ga29–O293": 1.91}, "largest_move_of_a_host_atom_angstrom": {"within 5 Å": 0.09, "beyond": 0.07}, "included_correction_for_periodic_images_eV": 0.0, "near_atoms_angstrom": {"O293": [0.0, 0.0, 0.0], "Ga27": [-1.31, 1.28, 0.47], "Ga26": [-0.49, -1.78, 0.43], "Ga29": [1.82, 0.51, 0.28], "N44": [1.79, 0.5, 2.24], "Ga58": [0.02, 0.0, 2.92], "N41": [-0.49, -1.8, 2.34], "N42": [-1.36, 1.27, 2.38], "N10": [0.86, -2.9, -0.36], "N11": [-3.05, 0.69, -0.15], "N173": [0.21, 1.7, -2.66], "N14": [-0.83, 3.06, -0.05], "N246": [1.52, -1.07, -2.6], "N8": [-2.22, -2.3, -0.28], "N15": [2.24, 2.33, -0.23], "H161": [-0.95, 2.93, -1.04], "N3": [3.19, -0.7, -0.5]}}], "charges_tried_and_not_held_with_the_passivant": {"HSE06": {"+1": "the charge or a change of bonds went elsewhere in the stack"}, "r²SCAN": {"+1": "a hole lay in the stack's own filled states, wholly or in part"}}, "run_times": ["r²SCAN relaxation in our DFT code, 9 runs (291 to 292 atoms): 58 to 589 s each on 16 vCPUs (AMD EPYC).", "search of the defect's forms with the learned potential PET-MAD, 2 runs (291 atoms): 196 to 278 s each on 16 vCPUs (Intel Xeon).", "r²SCAN single point with a search for lower states in our DFT code, 4 runs (291 to 292 atoms): 117 to 174 s each on 16 vCPUs (AMD EPYC).", "r²SCAN rough single points on the proposed forms in our DFT code, 3 runs (291 atoms): 29 to 106 s each on 16 vCPUs (AMD EPYC).", "HSE06 relaxation in our DFT code, 2 runs (291 to 292 atoms): 342 to 760 s each on 16 vCPUs (AMD EPYC, Intel Xeon).", "HSE06 single point with a search for lower states in our DFT code, 4 runs (291 to 292 atoms): 35 to 147 s each on one H200.", "HSE06 relaxation in our DFT code, 3 runs (291 atoms): 16 to 37 s each on one H200.", "HISS single point with a search for lower states in our DFT code, 3 runs (291 to 292 atoms): 56 to 61 s each on one H200.", "TASK single point with a search for lower states in our DFT code, 3 runs (291 to 292 atoms): 129 to 271 s each on 16 vCPUs (AMD EPYC).", "HSE06 relaxation in our DFT code (291 atoms): 1,905 s on 32 vCPUs (AMD EPYC).", "HSE06 single point with a search for lower states in our DFT code (291 atoms): 826 s on 32 vCPUs (Intel Xeon).", "HISS single point with a search for lower states in our DFT code (291 atoms): 561 s on 32 vCPUs (AMD EPYC)."]}